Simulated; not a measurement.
{"formula": "C8H20Cl2CoN4O4", "space_group": "P-1", "property": "orbital make-up of the electronic states", "method": {"name": "r²SCAN+rVV10, with Löwdin's projections of the states", "program": "our DFT code", "known_error": "In our tests on 61 crystals, our DFT code and VASP agreed within 0.05 eV on a centre and 1 point on a share nine times in ten, but another choice of orbitals often changes a share by 10 to 60% of itself, and typically moves a centre by 0.1 eV, or by 0.3 for an early metal's d and 0.7 for a metal's p."}, "notes": ["Our DFT code projects the states on free atoms' orbitals, made orthogonal by Löwdin's method, and our own script averages over energy, so counts and shares are approximate.", "A shell's centre is the mean energy of the middle 80% of its filled states, over all its element's atoms, and its marks are the means around their 10% and 90% points. Its count includes its share of the bonds, so a formally empty shell has one too.", "What a shell has below the lowest energy that is counted, as in the 2s bands of N, O and F, is left out, so its count can be short.", "Energies are from the valence-band top, and states are counted down to −12 eV. A shell may have gaps between its marks, so its centre is a mean and needn't be a level. Weight in a distant band can pull a mark far out, and the centre too.", "The shares of the highest filled and the lowest empty state are means over any states that are degenerate with them. Those within 0.3 eV can differ, since a flatter band nearby can outweigh that state.", "The rest of the states lies in shells that aren't named, such as most elements' outer s, or in no orbital, as between the atoms. Most metals' empty p shells aren't projected on, so their neighbours' counts and shares take in part of that weight.", "The remaining notes are on the crystal's structure and ground state.", "Without a U, the gap in r²SCAN+rVV10 of a compound with moments on an open d shell can be several times too narrow.", "r²SCAN+rVV10 can choose the wrong magnetic order, or give one to a crystal that really has none."], "caution": "The crystal's structure or ground state is in some doubt; see the notes after the results.", "structure": {"cell": {"a": 7.487, "b": 7.462, "c": 8.617, "alpha": 100.62, "beta": 116.51, "gamma": 109.36}, "sites": [["N", "2i", 0.1352, 0.2311, 0.9159], ["N", "2i", 0.3339, 0.0398, 0.1834], ["H", "2i", 0.0964, 0.4093, 0.0661], ["H", "2i", 0.2205, 0.0749, 0.7754], ["H", "2i", 0.1772, 0.7527, 0.5651], ["H", "2i", 0.2102, 0.3149, 0.5957], ["H", "2i", 0.2195, 0.7227, 0.3779], ["H", "2i", 0.2913, 0.5168, 0.7981], ["H", "2i", 0.3178, 0.9745, 0.5385], ["H", "2i", 0.2631, 0.8068, -0.0033], ["H", "2i", 0.444, 0.2917, 0.3964], ["H", "2i", 0.4793, 0.4175, 0.8006], ["Co", "1a", 0, 0, 0], ["C", "2i", 0.2163, 0.2196, 0.8139], ["C", "2i", 0.3032, 0.3785, 0.7499], ["C", "2i", 0.2953, 0.8188, 0.5242], ["C", "2i", 0.4868, 0.1757, 0.3507], ["O", "2i", 0.1269, 0.4149, 0.9666], ["O", "2i", 0.3916, 0.8929, 0.1278], ["Cl", "2i", 0.0468, 0.2771, 0.2442]], "relaxed_in": "r²SCAN+rVV10", "starting_structure": "a measured one from the Crystallography Open Database"}, "values": {"filled_shells": {"N 2p": {"electrons_per_atom": 3.3, "centre_eV": -5.41, "lower_mark_eV": -9.1, "upper_mark_eV": -1.6}, "H 1s": {"electrons_per_atom": 0.6, "centre_eV": -5.84, "lower_mark_eV": -9.7, "upper_mark_eV": -3.8}, "Co 3d": {"electrons_per_atom": 7.3, "centre_eV": -1.79, "lower_mark_eV": -4.2, "upper_mark_eV": 0.0}, "C 2p": {"electrons_per_atom": 2.9, "centre_eV": -5.35, "lower_mark_eV": -8.1, "upper_mark_eV": -2.2}, "O 2p": {"electrons_per_atom": 4.5, "centre_eV": -5.04, "lower_mark_eV": -9.5, "upper_mark_eV": -1.3}, "Cl 3p": {"electrons_per_atom": 5.6, "centre_eV": -2.29, "lower_mark_eV": -3.8, "upper_mark_eV": -1.4}}, "shares_within_0.3_eV_of_the_valence_band_top_percent": {"Co 3d": 71, "N 2p": 10, "Cl 3p": 5, "O 2p": 4, "C 2p": 4, "H 1s": 1, "the rest": 5}, "shares_within_0.3_eV_of_the_conduction_band_bottom_percent": {"Co 3d": 86, "C 2p": 9, "H 1s": 1, "Cl 3p": 1, "the rest": 1}, "shares_of_the_highest_filled_state_percent": {"Co 3d": 85, "Cl 3p": 7, "C 2p": 5, "N 2p": 1, "O 2p": 1, "H 1s": 1, "the rest": 1}, "shares_of_the_lowest_empty_state_percent": {"Co 3d": 86, "C 2p": 10, "H 1s": 1, "Cl 3p": 1, "N 2p": 1, "the rest": 1}, "other_spins_edge_below_the_valence_band_top_eV": 0.09, "other_spins_edge_above_the_conduction_band_bottom_eV": 1.9, "top_and_bottom_have_opposite_spins": false}, "ground_state": {"method": "r²SCAN+rVV10", "program": "our DFT code", "energy_above_hull_meV_per_atom": 333, "magnetic_order": "ferromagnetic", "kind_of_order_is_decided_in_this_method": false}, "notes_on_the_results": {"notes": ["The remaining notes are on the crystal's structure and ground state.", "Its volume ends 6% smaller than in the measured structure from which it began. The calculation leaves out thermal and zero-point expansion.", "The magnetic order is undecided, since the lowest states are too close to rank with confidence. The spins lie 7.5 Å or more apart and hardly couple, so they would be paramagnetic at all but the lowest temperatures.", "With one of its ions in another spin state, the crystal lies lower than in the state to which the values belong."]}, "run_times": {"this_property": ["Our DFT code, r²SCAN+rVV10 single point with density of states (39 atoms, 4×4×4 k-mesh, 648-point k-mesh for the density of states, spin-polarised): 3.3 min on 16 vCPUs (AMD EPYC)."]}}